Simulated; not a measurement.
{"formula": "MnAl3", "space_group": "I4/mmm", "property": "magnetocrystalline anisotropy and orbital moments", "method": {"name": "r²SCAN with spin–orbit coupling, in the projected form, by second variation, summed by tetrahedra", "program": "dft", "known_error": "On 20 ferromagnetic metals in our tests, given their measured structures and orders, it had the measured easy direction for 16 and the anisotropy constant within a factor of two for 10, but another order can reverse its sign. r²SCAN has no unique form for spins that can tilt. On 60 random magnets with small cells, in the DFT code but with smearing, older PAW data and coarser k-meshes, the spin–orbit part in its multicollinear form, which we trust less, differed from the projected form's by a median of 21%, and had the other sign for 6. In the projected form, second variation came within 10% of self-consistent runs for 56 of the 58 of those that had both."}, "notes": ["The anisotropy is for 0 K, and includes the dipolar energy. We haven't tested the orbital moments against measurements.", "An element's sites are numbered as they come in the structure.", "The remaining notes are on the crystal's structure and ground state.", "r²SCAN can give a metal moments that are too large, or that the real one lacks, and can choose the wrong order."], "structure": {"cell": {"a": 3.827, "c": 7.852}, "sites": [["Mn", "2a", 0, 0, 0], ["Al", "2b", 0, 0, 0.5], ["Al", "4d", 0, 0.5, 0.25]], "relaxed_in": "r²SCAN", "starting_structure": "a calculated one from the Open Quantum Materials Database"}, "values": {"anisotropy_constant_MJ_per_m3": -0.16, "anisotropy_energy_meV_per_magnetic_atom": -0.059, "easy_plane_at_right_angles_to": "c", "direction_is_clear_of_the_k_point_error": true, "orbital_moments_μB": {"spins along c": {"Mn": 0.017}, "spins along a": {"Mn": 0.016}}}, "ground_state": {"method": "r²SCAN", "program": "dft", "energy_above_hull_meV_per_atom": 4, "magnetic_order": "antiferromagnetic"}, "notes_on_the_results": {"notes": ["In the calculated order, spins are parallel out to 3.83 Å, and opposed in all of the Mn–Mn pairs at 4.77 Å and in none at 5.41 Å. The real crystal's pattern can be another.", "Spin–orbit coupling is added to the collinear state by second variation. In r²SCAN the spin moments within atomic spheres are Mn ±2.89, Al1 ±0.07 μB.", "The spins lie in the plane at right angles to c. Along c they cost 0.059 meV per magnetic atom more, so K = −0.163 MJ/m³, to within about 0.010 from the k-points and how they are summed.", "In meV per magnetic atom, the energy along a less that along c is made of −0.011 from spin–orbit coupling in second variation with smearing, −0.001 from removing the smearing and −0.047 from the dipolar fields between the atoms (without a sample's shape). Half the change in each element's spin–orbit energy is Mn −0.020, Al +0.009. That splits what two elements cause together equally between them, and would add up to the first part if second order were exact.", "Orbital moments are means over a site's atoms, projected on orthogonalised (Löwdin) atomic orbitals, in second variation, and positive where parallel to the atom's spin.", "The dipolar part is summed over the spin density of the run without spin–orbit coupling. It leaves out each atom's field on itself, taking an atom to be all the points that lie nearest to it. With touching spheres as the atoms, it would be −0.048 meV per magnetic atom, in place of −0.047.", "In its projected form, r²SCAN sees the spin density only along the direction that is being tested, so a tilt of the spins away from that direction has no exchange field.", "The finest k-mesh has 3,456 points. The directions' energies are summed on it by tetrahedra, which have no smearing but converge more slowly with the k-mesh. The density, the spin and orbital moments and the elements' shares have a Gaussian smearing of 0.1 eV. The PAW data and the cutoff, of 528 eV, are the defaults of the DFT code."]}, "run_times": {"this_property": ["r²SCAN single point (8 atoms, 432 k-points, spin-polarised): 36 s on 4 vCPUs (Intel Xeon).", "NumPy and SciPy, dipolar sum over the spin density: 9 s on 4 vCPUs (Intel Xeon).", "r²SCAN single point with force-theorem magnetic anisotropy, continued from the converged state (8 atoms, 432 k-points, 3,456-point k-mesh for the non-self-consistent bands, spin-polarised): 6.0 min on 4 vCPUs (Intel Xeon).", "Together these used 27 vCPU-minutes."]}}